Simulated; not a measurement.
{"formula": "Ni2ZrSn", "space_group": "Fm-3m", "property": "sound speeds, the Debye temperature, and rough estimates of the thermal conductivity", "method": {"name": "Christoffel's equation for sound, starting from the crystal as relaxed in r²SCAN+D4", "program": "dft", "run_in": "r²SCAN+D4", "by_quantity": ["Debye temperature, longitudinal speed of sound, transverse speed of sound: r²SCAN+D4, from the elastic constants"], "in_general": "The elastic constants, from strained cells in the ground state's own method, give the speeds and the Debye temperature. Cahill's model gives the conductivity of a glass, and Slack's formula a rough one for the crystal, with no scattering calculated and the anharmonicity guessed from Poisson's ratio. In our test on 51 measured crystals, with r²SCAN's elastic constants, Slack's was typically off by a factor of 2.6, either way. The ground state's own program gives the stresses. Our own scripts fit the elastic constants to them, and apply the published formulas."}, "structure": {"cell": {"a": 6.249}, "sites": [["Ni", "8c", 0.25, 0.25, 0.25], ["Zr", "4a", 0, 0, 0], ["Sn", "4b", 0.5, 0.5, 0.5]], "relaxed_in": "r²SCAN+D4", "starting_structure": "a measured one from the Crystallography Open Database"}, "values": {"longitudinal_sound_speed_of_a_polycrystal_in_km/s": 5.18, "shear_sound_speed_of_a_polycrystal_in_km/s": 2.5, "Debye_mean_of_the_sound_speeds_in_km/s": 2.78, "highest_sound_speed_in_any_direction_in_km/s": 5.5, "lowest_sound_speed_in_any_direction_in_km/s": 1.93, "acoustic_impedance_of_a_polycrystal_in_MRayl": 46.1, "Debye_temperature_from_the_elastic_constants_in_K": 334, "least_lattice_thermal_conductivity_at_300_K_by_Cahill's_model_in_W/(m_K)": 0.83, "lattice_thermal_conductivity_at_300_K_by_Slack's_formula_in_W/(m_K)": null}, "notes_on_the_results": {"notes": ["Sound, from the elastic constants by the DFT code's r²SCAN+D4: in a polycrystal 5.18 km/s lengthwise and 2.50 in shear, from a bulk modulus of 164 GPa, a shear modulus of 55.7 GPa and a density of 8.91 g/cm³. Its acoustic impedance is 46.1 MRayl.", "The three waves' speeds in km/s are 4.84, 2.97 and 2.97 along a. Over all directions they range from 1.93 to 5.50.", "Debye temperature: 334 K, from a mean speed of 2.78 km/s, which is over the single crystal's directions and weights the slowest waves most.", "Cahill's model gives 0.83 W/(m K) at 300 K for the conductivity that its lattice would have as a glass, which is roughly the least that it could have.", "In r²SCAN+D4 it is a metal, whose electrons carry and scatter heat, so Slack's estimate is left out.", "A scan of these strained cells with the program dftd4 found no sharp step in D4."]}, "run_times": {"this_calculation": ["r²SCAN+D4 relaxation in a fixed cell for the elastic constants, 3 runs (4 atoms, 17×17×17 k-mesh): from 9 s (1 step) to 31 s (3 steps) on 16 vCPUs (AMD EPYC), summing to 70 s.", "dftd4, D4 dispersion coefficients under strain (4 atoms): 1 s on 4 vCPUs (Intel Xeon).", "Together these used 19 vCPU-minutes."]}}